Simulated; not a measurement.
{"material": "ZrCuGeAs", "space_group": "P4/nmm (129)", "method": "Plane-wave PAW DFT in our DFT code, on a perfect, fully ordered crystal, which may really be disordered, or stable only at another pressure or temperature. The main method, r²SCAN, relaxed it at 0 K within its space group, and searched its primitive cell for a lower electronic or magnetic state. Its Fermi surface is in r²SCAN, PBEsol, LAK (the meta-GGA of Lebeda, Aschebrock and Kümmel), HSE06 and r²SCAN with spin–orbit coupling, all from that structure and any moments, with no further search. Spin–orbit coupling is left out unless it's named. The interpolated bands were cut into sheets at a row of energies, for a thermal mean at 295 K, and Chambers's formula was summed over the electrons' semiclassical orbits on them, without magnetic breakdown. Except in any section on phonons, the scattering isn't calculated. Every state is assumed to have either the same mean free path λ or the same relaxation time, whose size then cancels from the weak-field Hall coefficient. In r²SCAN with spin–orbit coupling the sheets are the program's coarser ones, since the run with the usual ones failed. The Hall tensors for assumed scattering in r²SCAN with spin–orbit coupling, at 295 K, and any bands' parts of them, come instead from further runs, in which our own code summed the weak-field limit of Chambers's formula over the sheets' triangles, with no orbits. Those sheets were cut at the usual accuracy, though in r²SCAN with spin–orbit coupling without the program's optional refinement.", "definitions": "The Hall tensor R is that of E = (R B) × J, and is negative for electrons. Its mean is a third of its trace. The Hall density is 1/|eR|, from that mean, and counts the carriers only for a single round pocket. ρλ is the resistivity times an equal path, and its mean is that of the mean conductivity. The Hall mobility is the size of the mean R over the mean resistivity, so in an anisotropic metal it mixes directions. It's left out where the anisotropy is extreme, or puts it above the mobility for every choice of axes. The ballistic conductance is per area of the named plane. x lies along a, y in the plane of a and b, and z at right angles to both.", "tests": "Our tests, as shares of a Hall tensor's largest component (or of 0.5e-10 m³/C, if that is more), for assumed scattering: in the main method, finer meshes and sheets moved about 4,000 metals' tensors at 0 K by a median 0.3%, about one in 100 by over 10%, and the worst by 56%. Our own sum over the triangles stands in for the orbits where the usual sheets failed, where ρλ differs over tenfold between directions, or where the tensors at 0 and 295 K lie very far apart. In PBEsol, VASP with BoltzTraP2 repeated 131 cells of up to 8 atoms within a median 2.5% for equal paths and 5% for equal times, though a tenth were over about 20% off, and the worst 73%. The finer settings moved the mean transverse magnetoresistance at 100 T nm by a median 0.3% of itself and up to 20%, where it's over 0.001%. HSE06's k-mesh is twice as coarse as the others', and neither it nor the phonons' meshes were tested.", "lab_check": "Our Hall coefficients missed their lab check, which was fixed beforehand for equal paths. In 15 nonmagnetic compounds at room temperature, two of them silicides and none an aluminide, the main method's differed from the measured ones by a median 59%, with one sign wrong, and 5 of 14 elements' signs were wrong too. For equal times the compounds' differed by 57%, with no sign wrong. With the phonons' own scattering they differed by 39%, with no sign wrong, in the 14 that gave a value. Most of the measurements are of films or were read off figures, and three doubtful ones were left out. Other studies of three of our worst misses, which we looked for only afterwards, differ from those used by up to tenfold and lie nearer to ours, so these figures may overstate our errors up to twofold.", "doubts": ["Some of these results are doubtful; see the notes after them."], "with_the_phonons'_scattering": "Its phonons weren't calculated, so its stability is unchecked too.", "Hall_coefficient_at_295_K_for_assumed_scattering_1e-10_m3_C": {"r²SCAN": {"equal_mean_free_paths": {"field along a": -17.6, "field along c": -0.741, "mean": -12.0}, "equal_relaxation_times": {"field along a": -10.6, "field along c": 3.46, "mean": -5.92}}, "PBEsol": {"equal_mean_free_paths": {"field along a": -18.1, "field along c": -2.67, "mean": -13.0}, "equal_relaxation_times": {"field along a": -12.6, "field along c": 2.03, "mean": -7.7}}, "LAK": {"equal_mean_free_paths": {"field along a": -16.8, "field along c": -0.626, "mean": -11.4}, "equal_relaxation_times": {"field along a": -10.8, "field along c": 3.6, "mean": -6.03}}, "HSE06": {"equal_mean_free_paths": {"field along a": -19.3, "field along c": -0.091, "mean": -12.9}, "equal_relaxation_times": {"field along a": -10.4, "field along c": 4.03, "mean": -5.61}}, "r²SCAN with spin–orbit coupling": {"equal_mean_free_paths": {"field along a": -18.0, "field along c": -0.281, "mean": -12.1}, "equal_relaxation_times": {"field along a": -10.7, "field along c": 4.51, "mean": -5.66}}}, "its_mean_for_equal_paths": {"sign": "All 5 methods with a value have it negative, though they share that assumption.", "range_across_methods_1e-10_m3_C": 1.6, "as_percent_of_their_mean_size": 13.0}, "from_that_mean": {"r²SCAN": {"sign": "as of electrons", "Hall_density_1e22_per_cm3": 0.522, "Hall_density_per_atom": 0.0869, "Hall_mobility_for_each_nm_of_path_cm2_V_s": 3.21}, "PBEsol": {"sign": "as of electrons", "Hall_density_1e22_per_cm3": 0.482, "Hall_density_per_atom": 0.0802, "Hall_mobility_for_each_nm_of_path_cm2_V_s": 3.63}, "LAK": {"sign": "as of electrons", "Hall_density_1e22_per_cm3": 0.546, "Hall_density_per_atom": 0.0909, "Hall_mobility_for_each_nm_of_path_cm2_V_s": 3.07}, "HSE06": {"sign": "as of electrons", "Hall_density_1e22_per_cm3": 0.485, "Hall_density_per_atom": 0.0807, "Hall_mobility_for_each_nm_of_path_cm2_V_s": 3.35}, "r²SCAN with spin–orbit coupling": {"sign": "as of electrons", "Hall_density_1e22_per_cm3": 0.517, "Hall_density_per_atom": 0.0861, "Hall_mobility_for_each_nm_of_path_cm2_V_s": 3.21}}, "by_band_in_r²SCAN_for_equal_paths": {"about": "The bands near the Fermi level, upwards in energy, but for those with next to no part. Two that a screw axis sticks together on a face of the zone count as one.", "bands": [{"percent_of_the_conductivity": 43.6, "part_of_the_mean_Hall_coefficient_1e-10_m3_C": 22.0}, {"percent_of_the_conductivity": 56.4, "part_of_the_mean_Hall_coefficient_1e-10_m3_C": -34.0}]}, "magnetoresistance": {"about": "The rise of the resistivity in a field, in % and to no finer than 0.001, for equal paths. It depends only on the field times the path. A mean is over fields and currents along x, y and z. These values have no lab check.", "transverse_mean": {"r²SCAN": {"100 T nm": 4.1, "1000 T nm": 130.0}, "PBEsol": {"100 T nm": 4.0, "1000 T nm": 130.0}, "LAK": {"100 T nm": 4.0, "1000 T nm": 130.0}, "HSE06": {"100 T nm": 4.5, "1000 T nm": 140.0}, "r²SCAN with spin–orbit coupling": {"100 T nm": 4.4, "1000 T nm": 130.0}}, "longitudinal_mean": {"r²SCAN": {"100 T nm": 2.4, "1000 T nm": 68.0}, "PBEsol": {"100 T nm": 2.4, "1000 T nm": 70.0}, "LAK": {"100 T nm": 2.4, "1000 T nm": 68.0}, "HSE06": {"100 T nm": 2.7, "1000 T nm": 69.0}, "r²SCAN with spin–orbit coupling": {"100 T nm": 2.4, "1000 T nm": 68.0}}, "in_r²SCAN_at_100_T_nm": {"field along x": {"current along x": 2.6, "current along y": 2.6, "current along z": 5.7}, "field along y": {"current along x": 2.6, "current along y": 2.6, "current along z": 5.7}, "field along z": {"current along x": 3.9, "current along y": 3.9, "current along z": 2.2}}}, "Fermi_surface": {"r²SCAN": {"rho_lambda_1e-16_ohm_m2": {"along a": 29.1, "along c": 85.0, "mean": 37.2}, "mean_speed_1e5_m_s": 7.27, "ballistic_conductance_1e15_S_m2": {"(001)": 0.111, "(100)": 0.248, "(110)": 0.213, "(101)": 0.236, "(111)": 0.209}}, "PBEsol": {"rho_lambda_1e-16_ohm_m2": {"along a": 28.2, "along c": 77.0, "mean": 35.7}, "mean_speed_1e5_m_s": 6.72, "ballistic_conductance_1e15_S_m2": {"(001)": 0.12, "(100)": 0.258, "(110)": 0.22, "(101)": 0.245, "(111)": 0.216}}, "LAK": {"rho_lambda_1e-16_ohm_m2": {"along a": 29.2, "along c": 83.3, "mean": 37.3}, "mean_speed_1e5_m_s": 7.33, "ballistic_conductance_1e15_S_m2": {"(001)": 0.112, "(100)": 0.247, "(110)": 0.213, "(101)": 0.235, "(111)": 0.209}}, "HSE06": {"rho_lambda_1e-16_ohm_m2": {"along a": 29.6, "along c": 95.9, "mean": 38.5}, "mean_speed_1e5_m_s": 8.38, "ballistic_conductance_1e15_S_m2": {"(001)": 0.102, "(100)": 0.242, "(110)": 0.209, "(101)": 0.23, "(111)": 0.204}}, "r²SCAN with spin–orbit coupling": {"rho_lambda_1e-16_ohm_m2": {"along a": 29.4, "along c": 85.8, "mean": 37.7}, "mean_speed_1e5_m_s": 7.14, "ballistic_conductance_1e15_S_m2": {"(001)": 0.11, "(100)": 0.245, "(110)": 0.211, "(101)": 0.233, "(111)": 0.207}}}, "at_0_K": {"Hall_coefficient_1e-10_m3_C": {"r²SCAN": {"equal_mean_free_paths": {"field along a": -17.8, "field along c": -0.813, "mean": -12.2}, "equal_relaxation_times": {"field along a": -10.8, "field along c": 3.32, "mean": -6.09}}}, "largest_change_of_a_component_with_finer_meshes_and_sheets_in_r²SCAN": {"equal_mean_free_paths": {"1e-10_m3_C": 0.029, "percent_of_the_largest_component": 0.2}, "equal_relaxation_times": {"1e-10_m3_C": 0.023, "percent_of_the_largest_component": 0.2}}}, "copper_calculated_likewise": {"Hall_coefficient_at_295_K_1e-10_m3_C": {"with_the_phonons'_scattering": {"r²SCAN": -0.399, "PBEsol": -0.389, "RPBE": -0.477}, "equal_mean_free_paths": {"r²SCAN": -0.357, "PBEsol": -0.358, "LAK": -0.35, "HSE06": -0.375}, "equal_relaxation_times": {"r²SCAN": -0.452, "PBEsol": -0.453, "LAK": -0.444, "HSE06": -0.472}}, "transverse_magnetoresistance_at_100_T_nm_percent": {"r²SCAN": 0.027, "PBEsol": 0.027, "LAK": 0.027, "HSE06": 0.028}}, "structure_in_r²SCAN": {"conventional_cell": {"lengths_A": [3.7113, 3.7113, 9.6684], "angles_deg": [90.0, 90.0, 90.0]}, "primitive_vectors_A": [[3.7113, 0.0, 0.0], [0.0, 3.7113, 0.0], [0.0, 0.0, 9.6684]], "fractional_sites": [["Zr", 0.5, 0.0, 0.2735], ["Zr", 0.0, 0.5, 0.7265], ["Cu", 0.0, 0.0, 0.0], ["Cu", 0.5, 0.5, 0.0], ["Ge", 0.0, 0.0, 0.5], ["Ge", 0.5, 0.5, 0.5], ["As", 0.5, 0.0, 0.8264], ["As", 0.0, 0.5, 0.1736]]}, "notes_on_the_results": {"doubts": ["For a field along at least one axis, the Hall coefficient's sign depends on the scattering.", "In r²SCAN its bands' parts of the mean Hall coefficient for equal paths nearly cancel, so unequal scattering could change even its sign.", "In r²SCAN its ρλ differs 2.9-fold between directions, so a polycrystal's Hall coefficient can lie far from this mean."]}, "run_times": ["r²SCAN relaxation of the crystal, with a search for lower electronic states, in our DFT code (8 atoms): 148 s on 32 vCPUs (AMD EPYC 9755).", "r²SCAN Fermi sheets at 295 K, with their orbits in a magnetic field, in our DFT code (8 atoms): 139 s on 16 vCPUs (Intel Xeon).", "r²SCAN Fermi sheets at 0 K, with their orbits in a magnetic field, in our DFT code, 2 runs (8 atoms): 19 to 69 s each on 16 vCPUs (AMD EPYC, Intel Xeon).", "PBEsol Fermi sheets at 295 K, with their orbits in a magnetic field, in our DFT code (8 atoms): 256 s on 16 vCPUs (Intel Xeon).", "LAK Fermi sheets at 295 K, with their orbits in a magnetic field, in our DFT code (8 atoms): 55 s on 16 vCPUs (AMD EPYC).", "HSE06 Fermi sheets at 295 K, with their orbits in a magnetic field, in our DFT code (8 atoms): 274 s on 16 vCPUs (Intel Xeon).", "r²SCAN with spin–orbit coupling Fermi sheets at 295 K, with their orbits in a magnetic field, in our DFT code, in which at least one calculation stopped for want of memory: 156 s on 16 vCPUs (Intel Xeon).", "r²SCAN with spin–orbit coupling Fermi sheets at 295 K, with their orbits in a magnetic field, in our DFT code (8 atoms): 59 s on 16 vCPUs (Intel Xeon).", "r²SCAN with spin–orbit coupling Fermi sheets at 295 K, for the sum over their triangles, in our DFT code (8 atoms): 146 s on 16 vCPUs (Intel Xeon)."]}